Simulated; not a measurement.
{"formula": "Ba2Au2Bi3", "space_group": "C2/m", "property": "orbital make-up of the electronic states", "method": {"name": "r²SCAN+rVV10, with Löwdin's projections of the states", "program": "our DFT code", "known_error": "In our tests on 61 crystals, our DFT code and VASP agreed within 0.05 eV on a centre and 1 point on a share nine times in ten, but another choice of orbitals often changes a share by 10 to 60% of itself, and typically moves a centre by 0.1 eV, or by 0.3 for an early metal's d and 0.7 for a metal's p."}, "notes": ["Our DFT code projects the states on free atoms' orbitals, made orthogonal by Löwdin's method, and our own script averages over energy, so counts and shares are approximate.", "A shell's centre is the mean energy of the middle 80% of its filled states, over all its element's atoms, and its marks are the means around their 10% and 90% points. Its count includes its share of the bonds, so a formally empty shell has one too.", "Energies are from the Fermi level, and states are counted down to −12 eV, or −17 for Ba 5p, Bi 6s and Bi 6p. A shell may have gaps between its marks, so its centre is a mean and needn't be a level. Weight in a distant band can pull a mark far out, and the centre too.", "Densities of states are of both spins, and are converged to about 5%, except beside narrow peaks and in dips. Those at the Fermi level are averaged over about 0.1 eV, so beside a steep edge they take in its tail.", "The rest of the states lies in shells that aren't named, such as most elements' outer s, or in no orbital, as between the atoms. Most metals' empty p shells aren't projected on, so their neighbours' counts and shares take in part of that weight.", "The empty d shell of Ba is projected on for the shares, and not for the counts.", "The d shell of Ba is wide enough to take in part of the neighbours' states, so its weight at the Fermi level can be too high.", "These states are calculated without spin–orbit coupling, which would split Au 5d, Ba 5p and Bi 6p."], "values": {"filled_shells": {"Ba 5p": {"electrons_per_atom": 6.0, "centre_eV": -13.81, "lower_mark_eV": -14.1, "upper_mark_eV": -13.2}, "Au 5d": {"electrons_per_atom": 9.8, "centre_eV": -4.31, "lower_mark_eV": -4.8, "upper_mark_eV": -3.4}, "Bi 6s": {"electrons_per_atom": 1.9, "centre_eV": -10.86, "lower_mark_eV": -12.2, "upper_mark_eV": -6.2}, "Bi 6p": {"electrons_per_atom": 3.7, "centre_eV": -2.57, "lower_mark_eV": -5.9, "upper_mark_eV": -0.6}}, "states_at_the_fermi_level_per_eV_per_atom": 0.31, "mean_states_per_eV_per_atom_in_ranges_from_the_fermi_level": {"−1.5 to 0 eV": 0.53, "−0.3 to 0 eV": 0.38, "0 to 0.3 eV": 0.25, "0 to 1.5 eV": 0.41}, "shares_at_the_fermi_level_percent": {"Bi 6p": 47, "Ba 5d": 29, "Au 5d": 5, "Bi 6s": 3, "the rest": 16}, "states_at_the_fermi_level_per_eV_per_atom_of_its_element": {"Ba 5d": 0.31, "Au 5d": 0.06, "Bi 6s": 0.021, "Bi 6p": 0.34}}, "structure": {"cell": {"a": 11.804, "b": 4.795, "c": 8.078, "beta": 110.84}, "sites": [["Ba", "4i", 0.3544, 0, 0.2036], ["Au", "4i", 0.3447, 0, 0.7596], ["Bi", "2a", 0, 0, 0], ["Bi", "4i", 0.1138, 0, 0.4477]], "relaxed_in": "r²SCAN+rVV10", "starting_structure": "a calculated one from the Alexandria database"}, "ground_state": {"method": "r²SCAN+rVV10", "program": "our DFT code", "energy_above_hull_meV_per_atom": 127, "magnetic_order": "none"}, "notes_on_the_results": {"notes": ["Within 1.5 eV of the Fermi level the density of states, per eV and atom and averaged over about 0.1 eV, is highest (0.66) at −0.65 eV. It stays above half of that from −2.68 to −0.03 eV, which reaches beyond those 1.5 eV. Within 1.5 eV of the Fermi level it is lowest (0.23) at +0.25 eV."]}, "run_times": {"this_property": ["Our DFT code, r²SCAN+rVV10 single point with density of states, 2 runs (7 atoms, 320 k-points, 2,025-point k-mesh for the density of states): 31 to 32 s each on 16 vCPUs (AMD EPYC).", "Of these, the runs added for the analysis of the shells (methods run: r²SCAN+rVV10) used 8.5 vCPU-minutes.", "Of these, the runs added for the analysis of the Fermi level (methods run: r²SCAN+rVV10) used 8.3 vCPU-minutes.", "A calculation may also rest on runs that weren't added for it."]}}